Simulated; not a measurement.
{"formula": "Al(NH3)2F3", "space_group": "C2/m", "property": "effective masses", "method": {"name": "r²SCAN+rVV10 without spin–orbit coupling or phonons, as the bare bands' conductivity masses, averaged over each edge's carriers at 300 K", "program": "The DFT code and BoltzTraP2 26.3.1", "known_error": "In our tests against HSE06 with spin–orbit coupling, r²SCAN's mean masses were 8% off for the electrons of 12 semiconductors and 13% off for the holes of nine, which were mostly too light."}, "notes": ["A carrier's mass is the harmonic mean over directions.", "The distance to the next band is the least at one k-point, among the states within 0.1 eV of the edge.", "The remaining notes are on the crystal's structure and ground state.", "The gap in r²SCAN+rVV10 is typically 20 to 30% too narrow, by our tests."], "structure": {"cell": {"a": 9.75, "b": 3.748, "c": 6.767, "beta": 132.24}, "sites": [["Al", "2a", 0, 0, 0], ["N", "4i", 0.276, 0, 0.2784], ["H", "4i", 0.3309, 0, 0.47], ["H", "8j", 0.1658, 0.2864, 0.7356], ["F", "2b", 0, 0.5, 0], ["F", "4i", 0.0122, 0, 0.75]], "relaxed_in": "r²SCAN+rVV10", "starting_structure": "a calculated one from the Materials Project"}, "values": {"electron_mass_mₑ": 0.54, "electron_masses_by_direction_mₑ": {"along b": 0.52, "at 10° from c": 0.53, "at 10° from the normal to the bc plane": 0.57}, "electron_density_of_states_mass_mₑ": 0.53, "effective_density_of_conduction_states_at_300_K_per_cm3": 9.7e+18, "conduction_bottom_at": "Γ", "distance_to_the_next_conduction_band_eV": 3.24, "hole_mass_mₑ": 1.5, "hole_masses_by_direction_mₑ": {"at 3° from the normal to the bc plane": 0.72, "at 3° from c": 3.0, "along b": 3.1}, "hole_density_of_states_mass_mₑ": 1.8, "effective_density_of_valence_states_at_300_K_per_cm3": 6e+19, "valence_top_at": "Γ", "distance_to_the_next_valence_band_eV": 0.77}, "ground_state": {"method": "r²SCAN+rVV10", "program": "dft", "energy_above_hull_meV_per_atom": 3, "magnetic_order": "none"}, "run_times": {"this_property": ["r²SCAN+rVV10 single point with band energies, 5 runs (12 atoms, 96 k-points): from 3 s (bands at 198 k-points) to 7 s (bands at 163 k-points) on 16 vCPUs, summing to 22 s.", "BoltzTraP2, band interpolation and Boltzmann transport (12 atoms, 2 bands, 588 irreducible k-points): 8 s on 4 vCPUs (AMD EPYC).", "Together these used 6.4 vCPU-minutes."]}}